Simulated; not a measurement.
{"formula": "Cu2ZnGeS4", "space_group": "Pmn2_1", "property": "lattice thermal conductivity", "of": {"temperature_K": 300}, "method": {"name": "the phonons' Boltzmann equation with three-phonon, four-phonon and isotope scattering, and wave-like tunnelling between branches, on forces from r²SCAN", "program": "The DFT code, phono3py 4.13 and FourPhonon 1.3, with our own scripts for the force constants", "known_error": "In our test of r²SCAN near 300 K on 44 crystals that are bonded in three dimensions, it lay typically 13% above single crystals' measured values and 50% above polycrystals', and one in ten was off by a factor of 2."}, "notes": ["The crystal is taken as perfectly ordered, and any mixing of its elements on one kind of site, as in a solid solution, would usually lower the conductivity, and greatly if their masses differ widely.", "The conductivity is a mean over directions, for the perfect lattice as it is at 0 K, whether or not that survives to this temperature.", "The force constants were fitted to the forces in 86 randomly displaced supercells, with Born charges found by perturbation theory with r²SCAN.", "The strongest bonds set the cubic forces' share, which says little of a loosely held atom.", "The carriers' medians are weighted by the heat that each mode carries, and that of the free path needn't be the product of the other two. These medians follow whichever modes still carry the heat, so more scattering can raise them.", "Branches are counted from the lowest at each wavevector.", "The phonons' mesh has 441 wavevectors, and a listed mode's share of the heat is that of all its equivalent wavevectors together. The modes nearest Γ also stand for the longer waves that the mesh misses, so their shares, and those of the lowest frequencies, depend on the mesh.", "Tunnelling between branches is in the conductivity, and is left out of the shares of the heat and of the medians.", "The grains' walls are taken to scatter every phonon. The values by axis within one grain have the bulk crystal's tunnelling.", "An element's sites are numbered in the order in which the structure lists them.", "Wavevectors q are in the reciprocal axes of the conventional cell.", "The remaining notes are on the crystal's structure and ground state.", "A real form can lie above another if it is made at high pressure or temperature. DFT can also misrank two forms, as r²SCAN puts rutile above anatase, and hcp Co above bcc.", "r²SCAN puts Cu's and Ag's filled d levels too high, so such a compound's gap is typically 0.6 to 1.1 eV too narrow, and can close."], "caution": "The crystal's structure or ground state is in some doubt; see the notes after the results.", "structure": {"cell": {"a": 7.414, "b": 6.482, "c": 6.17}, "sites": [["Cu", "4b", 0.2492, 0.17, 0], ["Zn", "2a", 0, 0.3437, 0.4924], ["Ge", "2a", 0, 0.6672, 0.9924], ["S", "2a", 0, 0.341, 0.8723], ["S", "2a", 0, 0.678, 0.3571], ["S", "4b", 0.2441, 0.8379, 0.8686]], "relaxed_in": "r²SCAN", "starting_structure": "a calculated one from the Materials Project"}, "values": {"conductivity_W_per_m_K": 8.6, "conductivity_by_axis_W_per_m_K": {"a": 9.0, "b": 7.6, "c": 9.3}, "isotopically_pure_conductivity_W_per_m_K": 8.7, "conductivity_in_100_nm_grains_W_per_m_K": 3.5, "conductivity_by_axis_within_one_100_nm_grain_W_per_m_K": {"a": 3.7, "b": 3.0, "c": 3.7}, "frequency_below_which_heat_is_carried_in_100_nm_grains_cm-1": {"50%": 54, "90%": 116}, "percent_of_heat_by_the_lowest_three_branches_in_100_nm_grains": 76, "lattice_thermal_diffusivity_mm2_per_s": 4.3, "isochoric_heat_capacity_MJ_per_m3_K": 2.02, "heat_carriers": {"median_free_path_nm": 170, "median_speed_km_per_s": 2.6, "median_lifetime_ps": 59, "percent_of_heat_capacity_that_carries_half_the_heat": 0.44}, "frequency_below_which_heat_is_carried_cm-1": {"50%": 41, "90%": 70}, "percent_of_heat_by_frequency_cm-1": {"0 to 20": 13, "20 to 40": 34, "40 to 60": 36, "60 to 80": 10, "80 to 100": 2, "100 to 120": 1, "over 120": 4}, "percent_of_heat_by_branch": {"1": 35, "2": 33, "3": 22, "4": 2, "5": 1, "6": 1, "7 to 48": 7}, "modes_that_carry_the_most_heat": [{"branch": 3, "at": "q = (0, 0, 1/9)", "equivalent_wavevectors": 2, "frequency_cm-1": 37, "speed_km_per_s": 6.0, "lifetime_ps": 85, "percent_of_heat": 3.7}, {"branch": 3, "at": "q = (1/7, 0, 1/9)", "equivalent_wavevectors": 4, "frequency_cm-1": 46, "speed_km_per_s": 5.1, "lifetime_ps": 60, "percent_of_heat": 3.5}, {"branch": 3, "at": "q = (1/7, 0, 0)", "equivalent_wavevectors": 2, "frequency_cm-1": 35, "speed_km_per_s": 5.2, "lifetime_ps": 93, "percent_of_heat": 3.3}, {"branch": 2, "at": "q = (0, 0, 1/9)", "equivalent_wavevectors": 2, "frequency_cm-1": 15, "speed_km_per_s": 2.5, "lifetime_ps": 410, "percent_of_heat": 3.0}, {"branch": 1, "at": "q = (1/7, 0, 0)", "equivalent_wavevectors": 2, "frequency_cm-1": 17, "speed_km_per_s": 2.6, "lifetime_ps": 320, "percent_of_heat": 2.9}, {"branch": 3, "at": "q = (0, 1/7, 0)", "equivalent_wavevectors": 2, "frequency_cm-1": 39, "speed_km_per_s": 5.2, "lifetime_ps": 63, "percent_of_heat": 2.7}, {"branch": 2, "at": "q = (1/7, 0, 0)", "equivalent_wavevectors": 2, "frequency_cm-1": 18, "speed_km_per_s": 2.8, "lifetime_ps": 250, "percent_of_heat": 2.6}, {"branch": 2, "at": "q = (1/7, 1/7, 1/9)", "equivalent_wavevectors": 8, "frequency_cm-1": 35, "speed_km_per_s": 2.9, "lifetime_ps": 66, "percent_of_heat": 2.5}], "heat_capacity_weighted_anharmonic_linewidth_percent_of_frequency": 2.6, "cubic_forces_at_classical_thermal_displacements_percent_of_harmonic": 21, "four_phonon_percent_of_heat_carrying_phonons_scattering": 13, "tunnelling_percent_of_conductivity": 2}, "ground_state": {"method": "r²SCAN", "program": "dft", "energy_above_hull_meV_per_atom": 6, "magnetic_order": "none"}, "notes_on_the_results": {"notes": ["The conductivity would be 16% higher without four-phonon scattering, and unchanged in the relaxation-time approximation.", "Our own correction for the longest sound waves, which phono3py's mesh samples poorly, gives 18% of the conductivity.", "Tunnelling isn't calculated again for the mean values without four-phonon scattering, with one isotope of each element and in grains, but is held at 0.17 W/(m K).", "By the fitted force constants, the lowest optical mode at Γ is 63 cm⁻¹, moving the atoms mostly along a, with 78% of its kinetic energy on Cu and 22% on S (11% on S1 and 10% on S2); and the lowest mode of the waves that double the cell, at q = (0, 1/2, 0), is 52 cm⁻¹, moving the atoms mostly along a, with 34% of its kinetic energy on Cu, 27% on S (14% on S3), 21% on Zn and 19% on Ge.", "A separate calculation of its harmonic spectrum, by frozen waves, found no imaginary mode at its own wavevectors.", "The remaining notes are on the crystal's structure and ground state.", "The crystal lies 6 meV per atom above another structure of this formula, one from our own calculations in space group I-4."]}, "run_times": {"this_property": ["Drawing of randomly displaced supercells: 2 s on 4 vCPUs (Intel Xeon).", "r²SCAN single point, 90 runs: from 10 s (64 atoms, 4 k-points) to 37 s (80 atoms, 12 k-points) on 16 vCPUs (AMD EPYC), summing to 31 min.", "r²SCAN DFPT permittivity and Born charges with their ground state (16 atoms, 96 k-points, 294-point k-mesh for the density and further k-points of its own for the field's response): 2.2 min on 16 vCPUs (AMD EPYC).", "phono3py and FourPhonon, phonon Boltzmann transport with three-phonon scattering and randomly sampled four-phonon processes, after a fit of force constants to given forces (16 atoms, 441 three-phonon q-points): 3.0 min on 16 vCPUs (Intel Xeon).", "Together these used 9.6 vCPU-hours."]}}